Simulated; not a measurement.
{"formula": "Bi2Ga4O9", "space_group": "Pbam", "property": "the elastic constants, and the bulk, shear and Young's moduli, in a hybrid", "method": {"name": "small strains in a hybrid, starting from the crystal as relaxed in PBE0", "program": "dft", "run_in": "PBE0", "as_run": ["The DFT code strained the relaxed crystal in PBE0. Its stresses are corrected for a coarse k-mesh by runs of r²SCAN."], "in_general": "The crystal is strained slightly along each independent direction, in the hybrid that relaxed it and its own magnetic order. Each cell's atoms are relaxed on a coarse k-mesh, and r²SCAN's change of stress on a fine one corrects for that, except in a magnetic or correlated insulator, or where a strain nearly closes r²SCAN's gap. The moduli are Hill's means at 0 K. The DFT code relaxes the crystal and each strained cell's atoms, and gives the stresses. Our own scripts combine them and fit the constants."}, "notes": ["The DFT code strained the relaxed crystal in PBE0. Its stresses are corrected for a coarse k-mesh by runs of r²SCAN."], "values": {"bulk_modulus_in_GPa": 101, "shear_modulus_in_GPa": 58, "Young's_modulus_in_GPa": 146}, "structure": {"cell": {"a": 7.987, "b": 8.318, "c": 5.912}, "sites": [["Bi", "4g", 0.1786, 0.3273, 0], ["Ga", "4e", 0, 0, 0.2587], ["Ga", "4h", 0.1492, 0.6622, 0.5], ["O", "2d", 0, 0.5, 0.5], ["O", "4g", 0.1467, 0.068, 0], ["O", "4h", 0.1327, 0.0913, 0.5], ["O", "8i", 0.13, 0.7923, 0.2438]], "relaxed_in": "PBE0", "starting_structure": "a measured one from the Crystallography Open Database"}, "notes_on_the_results": {"notes": ["Elastic constants in GPa (atoms relaxed under strains of about 1%, x along a and y in the plane of a and b): C₁₁ = 145, C₁₂ = 72.6, C₁₃ = 57.6, C₂₂ = 159, C₂₃ = 67.9, C₃₃ = 221, C₄₄ = 68.7, C₅₅ = 44.7, C₆₆ = 77.4.", "A polycrystal, by Hill's mean: bulk modulus 101 GPa, shear modulus 57.8 GPa, Young's modulus 146 GPa, Poisson's ratio 0.26.", "Held at the hybrid's lattice and not its own, and with its atoms relaxed, r²SCAN gives a bulk modulus of 102 GPa and a shear modulus of 57.0 GPa."]}, "run_times": {"this_calculation": ["r²SCAN relaxation in a fixed cell for the elastic constants, 7 runs (30 atoms, 48 k-points): from 19 s to 40 s (both of those: 5 steps) on 16 vCPUs, summing to 3.3 min.", "PBE0 relaxation in a fixed cell for the elastic constants, 6 runs (30 atoms, 12 k-points, 3 steps): 26 to 45 s each on 16 vCPUs (AMD EPYC), summing to 3.6 min.", "r²SCAN single point for the elastic constants, 6 runs (30 atoms, 12 k-points): 7 to 8 s each on 4 vCPUs (AMD EPYC), summing to 43 s.", "r²SCAN single point for the elastic constants, 6 runs (30 atoms, 48 k-points): 8 to 11 s each on 16 vCPUs, summing to 56 s.", "Together these used 2.2 vCPU-hours."]}}